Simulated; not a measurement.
{"formula": "Rb3BeF5", "space_group": "I4/mcm", "property": "relaxed structure and formation energy", "method": {"name": "r²SCAN", "program": "dft", "known_error": "On oxides and halides in our tests, it missed measured formation enthalpies by 0.07 eV per atom and volumes by 1% on average. Its competing phases and elements may have used any of our builds. Put on one zero, their energies agreed within 0.13 meV per atom in nine of ten, but about one magnetic run in fifty ended in another state."}, "notes": ["A learned potential took the relaxation's first steps, and DFT finished it. No distortion of lower symmetry was looked for, except any that an order of spins or orbitals brings, so the crystal may be unstable against one.", "The hull is built from a list of measured and predicted phases of these elements, in the same method. Most of those were relaxed by a learned potential and then loosely by DFT, which in a few left the potential's cell as it was.", "A label such as Rb1 counts that element's sites, in the structure's order.", "The formation energy is relative to bcc Rb, hcp Be and F₂ molecules.", "Our list of phases has no other structure of this formula, so none was compared.", "The gap of a halide in r²SCAN is typically 25 to 35% too narrow, by our tests."], "values": {"formation_energy_eV_per_atom": -3.215, "energy_above_hull_meV_per_atom": 0, "cohesive_energy_eV_per_atom": 4.37, "band_gap_eV": 6.96, "gap_is_direct": true, "least_direct_gap_eV": 6.96, "density_g_per_cm3": 3.85, "volume_Å3_per_atom": 17.26, "magnetic_order": "none", "dimensions_of_bonding": 3, "is_polar": false, "nearest_neighbours_Å": {"Be–F": 1.56, "Rb–F": 2.74}, "neighbours": {"Rb1": "10 F (2 at 2.79 and 8 at 3.11 Å)", "Rb2": "8 F (2 at 2.74, 2 at 2.83 and 4 at 2.95 Å)", "Be": "4 F at 1.56 Å [BeF₄ tetrahedron]", "F1": "6 Rb (4 at 2.74 and 2 at 2.79 Å)", "F2": "1 Be at 1.56 Å and 5 Rb (1 at 2.83, 2 at 2.95 and 2 at 3.11 Å)"}, "shortest_distances_of_other_pairs_Å": {"Rb–Be": 3.37, "Rb–Rb": 3.78}, "lowest_mixture_of_other_formulas": [{"formula": "Rb2BeF4", "space_group": "Pnma", "share_of_atoms": 0.778, "formation_energy_eV_per_atom": -3.31, "structure_is_from": "the Materials Project"}, {"formula": "RbF", "space_group": "Fm-3m", "share_of_atoms": 0.222, "formation_energy_eV_per_atom": -2.87, "structure_is_from": "the Materials Project"}], "energy_above_that_mixture_meV_per_atom": -3}, "structure": {"cell": {"a": 7.455, "c": 11.179}, "sites": [["Rb", "4a", 0, 0, 0.25], ["Rb", "8h", 0.1794, 0.6794, 0], ["Be", "4b", 0, 0.5, 0.25], ["F", "4c", 0, 0, 0], ["F", "16l", 0.1196, 0.6196, 0.3316]], "relaxed_in": "r²SCAN", "before_relaxation": {"source": "a calculated one from the Alexandria database", "space_group": "I4/mcm", "cell": {"a": 7.616, "c": 11.377}, "sites": [["Rb", "4a", 0, 0, 0.25], ["Rb", "8h", 0.1819, 0.6819, 0], ["Be", "4b", 0, 0.5, 0.25], ["F", "4c", 0, 0, 0], ["F", "16l", 0.1182, 0.6182, 0.3315]]}}, "notes_on_the_results": {"notes": ["The relaxed crystal is itself among the listed phases, one built by analogy.", "No moments survive from a start with parallel spins.", "The band gap is direct, at Γ."]}, "run_times": {"relaxation_and_ground_state": ["The learned potential PET-MAD, first guess at the structure, which DFT may not use (18 atoms): 12 s on 4 vCPUs (AMD EPYC).", "r²SCAN single point, 2 runs (18 atoms): 15 s (3×3×3 k-mesh, spin-polarised) and 17 s (5×5×5 k-mesh) on 4 vCPUs (Intel Xeon).", "r²SCAN relaxation (18 atoms, 3×3×3 k-mesh, 5 steps): 14 s on 4 vCPUs (Intel Xeon).", "r²SCAN single point with band energies (18 atoms, 3×3×3 k-mesh, bands at 42 k-points): 5 s on 16 vCPUs (AMD EPYC).", "r²SCAN single point with band energies (18 atoms, 3×3×3 k-mesh, bands at 8 k-points): 9 s on 4 vCPUs (Intel Xeon).", "Together these used 5.8 vCPU-minutes."]}}